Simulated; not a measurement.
{"formula": "Fe2Pd2Au", "space_group": "C2/m", "property": "plasma frequency and Fermi velocity", "method": {"name": "r²SCAN", "program": "The DFT code and BoltzTraP2 26.3.1", "known_error": "In our tests on 28 metals, its plasma frequencies missed the measured ones by 13% in the median and were mostly too high, most of all in the magnets Fe and FeSn, at 1.7 and 2.6 times the measured."}, "notes": ["BoltzTraP2 interpolated the bands from 2114 irreducible k-points. The sums over the Fermi surface are at 300 K, without spin–orbit coupling. The plasma frequency is Drude's, unscreened. All electrons are taken to have one mean free path λ, which isn't calculated. Correlations that make electrons heavier are left out.", "These are the figures of the magnetic order that is given, and can change much with that order.", "The remaining notes are on the crystal's structure and ground state.", "r²SCAN puts the magnetic metals Cr, Fe and Co too low in energy beside many of their compounds, so one that has been made can seem unstable, most of all where that element is among its competing phases.", "r²SCAN can give a metal moments that are too large, or that the real one lacks, and can choose the wrong order."], "structure": {"cell": {"a": 8.241, "b": 4.052, "c": 5.682, "beta": 129.81}, "sites": [["Fe", "4i", 0.4177, 0, 0.2279], ["Pd", "4i", 0.2073, 0, 0.6304], ["Au", "2a", 0, 0, 0]], "relaxed_in": "r²SCAN", "starting_structure": "a calculated one from the Alexandria database"}, "values": {"plasma_frequency_eV": 5.74, "rms_fermi_velocity_1e5_m_per_s": 6.07, "resistivity_times_mean_free_path_1e-16_ohm_m2": 11.9, "lowest_plasma_frequency_eV": 5.66, "highest_plasma_frequency_eV": 5.82, "resistivity_times_mean_free_path_along_best_axis_1e-16_ohm_m2": 11.3, "resistivity_times_mean_free_path_along_worst_axis_1e-16_ohm_m2": 12.4, "spin_polarisation_of_current_percent": 72}, "ground_state": {"method": "r²SCAN", "program": "dft", "energy_above_hull_meV_per_atom": 43, "magnetic_order": "ferromagnetic"}, "notes_on_the_results": {"notes": ["The plasma frequency is 5.82 eV at 15° from the normal to the ab plane, 5.74 along b and 5.66 at 15° from a, with a root mean square of 5.74.", "The resistivity times λ is 11.3 × 10⁻¹⁶ Ω m² at 10° from the normal to the ab plane, 12.0 along b and 12.4 at 10° from a, with a harmonic mean of 11.9.", "The mean plasma frequency is 5.33 eV for the majority spin and 2.15 eV for the minority spin, which add in squares. In these sums the two spins have 0.13 and 0.37 states per eV and atom, with root-mean-square velocities of 10.9 and 2.65 × 10⁵ m/s. With one relaxation time, the current's spin polarisation is 72%, in favour of the majority spin."]}, "run_times": {"this_property": ["r²SCAN single point with band energies, 9 runs (5 atoms, 1,215 k-points, spin-polarised): from 18 s (bands at 280 k-points) to 26 s (bands at 529 k-points) on 16 vCPUs (AMD EPYC), summing to 3.1 min.", "BoltzTraP2, band interpolation and Boltzmann transport, 3 runs (5 atoms): from 22 s (8 bands, 280 irreducible k-points) to 31 s (8 bands, 2,114 irreducible k-points) on 4 vCPUs (AMD EPYC), summing to 76 s.", "Together these used 55 vCPU-minutes."]}}